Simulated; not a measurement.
{"formula": "Mo3Te4S2", "space_group": "P3m1", "property": "relaxed structure and formation energy", "method": {"name": "r²SCAN+rVV10", "program": "dft", "known_error": "On layered crystals in our tests, it missed measured formation enthalpies by 0.08 eV per atom and volumes by 1.9% on average. Its competing phases and elements may have used any of our builds. Put on one zero, their energies agreed within 0.13 meV per atom in nine of ten, but about one magnetic run in fifty ended in another state."}, "notes": ["A learned potential took the relaxation's first steps, and DFT finished it. No distortion of lower symmetry was looked for, except any that an order of spins or orbitals brings, so the crystal may be unstable against one.", "The values with spin–orbit coupling rest on a further run, with no atom moved. All the others leave it out.", "The hull is built from a list of measured and predicted phases of these elements, in the same method. Most of those were relaxed by a learned potential and then loosely by DFT, which in a few left the potential's cell as it was.", "In our tests the cohesive energies of 22 transition metals missed by 0.4 eV per atom on average, and a compound carries its elements' errors in proportion.", "A label such as Mo1 counts that element's sites, in the structure's order.", "The formation energy is relative to bcc Mo, trigonal Te and orthorhombic S₈."], "caution": "Some of these results are doubtful; see the notes after them.", "structure": {"cell": {"a": 3.405, "c": 21.1}, "sites": [["Mo", "1a", 0, 0, 0], ["Mo", "1a", 0, 0, 0.344], ["Mo", "1b", "1/3", "2/3", 0.6572], ["Te", "1a", 0, 0, 0.5696], ["Te", "1a", 0, 0, 0.7448], ["Te", "1b", "1/3", "2/3", 0.0876], ["Te", "1b", "1/3", "2/3", 0.9124], ["S", "1b", "1/3", "2/3", 0.2735], ["S", "1b", "1/3", "2/3", 0.4146]], "relaxed_in": "r²SCAN+rVV10", "before_relaxation": {"source": "a calculated one from the Alexandria database", "space_group": "P3m1", "cell": {"a": 3.421, "c": 22.764}, "sites": [["Mo", "1a", 0, 0, 0], ["Mo", "1a", 0, 0, 0.349], ["Mo", "1b", "1/3", "2/3", 0.6618], ["Te", "1a", 0, 0, 0.5799], ["Te", "1a", 0, 0, 0.7438], ["Te", "1b", "1/3", "2/3", 0.0819], ["Te", "1b", "1/3", "2/3", 0.9181], ["S", "1b", "1/3", "2/3", 0.2834], ["S", "1b", "1/3", "2/3", 0.4147]]}}, "values": {"formation_energy_eV_per_atom": -0.449, "energy_above_hull_meV_per_atom": 85, "cohesive_energy_eV_per_atom": 4.25, "band_gap_eV": 0.0, "states_at_fermi_level_per_eV_per_atom": 0.14, "unenhanced_sommerfeld_coefficient_mJ_per_K2_per_mol_of_atoms": 0.32, "density_g_per_cm3": 6.76, "volume_Å3_per_atom": 23.54, "magnetic_order": "none", "formation_energy_with_spin_orbit_eV_per_atom": -0.443, "band_gap_with_spin_orbit_eV": 0.0, "states_at_fermi_level_with_spin_orbit_per_eV_per_atom": 0.13, "dimensions_of_bonding": 2, "is_polar": true, "nearest_neighbours_Å": {"Mo–S": 2.47, "Mo–Te": 2.7}, "neighbours": {"Mo1 and Mo3": "6 Te at 2.70 Å [MoTe₆ trigonal prism]", "Mo2": "6 S at 2.47 Å [MoS₆ trigonal prism]", "Te1, Te2, Te3 and Te4": "3 Mo at 2.70 Å", "S1 and S2": "3 Mo at 2.47 Å"}, "shortest_distances_of_other_pairs_Å": {"Mo–Mo": 3.41}, "lowest_mixture_of_other_formulas": [{"formula": "MoTe2", "space_group": "P6_3/mmc", "share_of_atoms": 0.667, "formation_energy_eV_per_atom": -0.306, "structure_is_from": "the Materials Project"}, {"formula": "MoS2", "space_group": "P6_3/mmc", "share_of_atoms": 0.333, "formation_energy_eV_per_atom": -0.991, "structure_is_from": "the Materials Project"}], "energy_above_that_mixture_meV_per_atom": 85}, "notes_on_the_results": {"notes": ["The states at the Fermi level are averaged over about 0.1 eV. Its bands overlap so little that this average may be what gives it most of them, so they and the Sommerfeld coefficient are only rough.", "Through their 6 Te, Mo1 and Mo3 each share edges with 6 Mo. Through its 6 S, Mo2 shares edges with 6 Mo.", "The strongest bonds, judged by their lengths, form layers, and the shortest contact between those is Te–S at 3.82 Å.", "Another structure of this formula, one from the Materials Project in space group P-6m2, is level with the crystal, and has nearly the same volume.", "No lower state came from starting with parallel spins.", "Any gap is under 0.05 eV, as the valence and conduction bands touch or nearly do.", "With spin–orbit coupling any gap is at most 0.05 eV.", "Its bands, in r²SCAN+rVV10, touch or overlap only slightly, and that functional can close a real gap."]}, "run_times": {"relaxation_and_ground_state": ["The learned potential PET-MAD, first guess at the structure, which DFT may not use (9 atoms): 12 s on 4 vCPUs (AMD EPYC).", "r²SCAN+rVV10 single point, 4 runs (9 atoms): from 15 s (49 k-points, spin-polarised) to 24 s (200 k-points, spin-polarised, light settings) on 4 vCPUs (AMD EPYC), summing to 74 s.", "r²SCAN+rVV10 relaxation, 3 runs (9 atoms): from 11 s (225 k-points, 4 steps) to 13 s (450 k-points, 2 steps) on 16 vCPUs (AMD EPYC), summing to 37 s.", "r²SCAN+rVV10 single point with band energies, 2 runs (9 atoms, 288 k-points): 19 s (bands at 170 k-points) and 30 s (bands at 351 k-points) on 16 vCPUs (AMD EPYC).", "r²SCAN+rVV10 single point with band energies, 2 runs (9 atoms, 288 k-points): 20 s (bands at 15 k-points) and 23 s (bands at 20 k-points) on 4 vCPUs (AMD EPYC).", "r²SCAN+rVV10 single point with density of states (9 atoms, 144 k-points, 1,152-point k-mesh for the density of states): 20 s on 16 vCPUs (AMD EPYC).", "r²SCAN+rVV10+SOC single point with density of states (9 atoms, 144 k-points, 1,152-point k-mesh for the density of states): 85 s on 16 vCPUs (AMD EPYC).", "r²SCAN+rVV10+SOC single point with band energies (9 atoms, 144 k-points, bands at 10 k-points): 13 s on 16 vCPUs (AMD EPYC).", "Together these used 63 vCPU-minutes."]}}